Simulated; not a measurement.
{"material": "amorphous Sn₀.₆Zn₀.₄O₁.₆ on Si", "family": "amorphous insulators on silicon, germanium and other cubic channels", "design": {"channel": "Si", "host": "Sn", "guest": "Zn", "share": 0.4, "nitrogen": 0}, "what": "one cell of amorphous Sn₀.₆Zn₀.₄O₁.₆", "formula": "Sn27Zn18O72", "method": "Quenched from the melt with the learned potential PET-MAD, which also gave the vibrations, and relaxed with its cell in r²SCAN (our DFT code). The gap with vibrations is from one snapshot, so its difference from the gap at rest is noisy. A gap is at Γ. It passes over one filled level for every 20 anions, and up to as many empty ones that are spread over fewer than ten atoms. The optical permittivity is from r²SCAN in VASP.", "check_against_measurements": {"summary": "This method failed its check, against internal photoemission from one group on 12 channels and photoemission from seven groups on silicon. Between channels, a change in the insulator's conduction edge over the channel's valence edge was 0.68 eV off (root mean square), where 0.5 was allowed and predicting no change gives 0.70. A change of insulator was 0.69 eV off for electrons, against 0.64, and 0.87 for holes, against 0.92. Without silica, both were about twice as far off as predicting no change. Against internal photoemission, the conduction edges of insulators other than silica lay 0.5 eV too low on silicon, on average, and 0.5 eV too high on germanium. Barriers for holes were 0.7 eV too high on average, and Al₂O₃'s and HfO₂'s on silicon 0.9 to 2.3 eV too high. Nine of the alloy channels weren't compared, SiGe among them. The channel's gap, which the barrier for electrons subtracts, is unchecked, as are the density, the permittivity and the bonds.", "properties": {}}, "caveats": ["By our own rule, a cell is partly crystallised if its cations' strongest Bragg peak is over half a perfect crystal's. Glassy ones have 0.15 to 0.4 of it, and some lie between.", "The hybrid's gaps of these glasses can miss those of real films by about 2 eV either way. Silica's is 9.9 eV against a measured 8.9 (Afanas'ev and Stesmans, 2000)."], "quench_ps": 13.8, "partly_crystallised": false, "density_g_cm3": 5.753, "optical_permittivity_zz": 4.012, "gap_ev": {"r2scan": 1.429, "hse06": 2.546, "dielectric_dependent_pbe0": 3.269, "dielectric_dependent_pbe0_with_vibrations": 3.141}, "cations": {"Sn": {"anions_around": 5.407, "median_bond_angstrom": 2.056}, "Zn": {"anions_around": 4.167, "median_bond_angstrom": 2.008}}, "largest_force_left_ev_angstrom": 0.044, "structure_from_learned_potential": {"lattice_angstrom": [[11.686, 0.0, 0.0], [0.0, 11.686, 0.0], [0.0, 0.0, 11.686]], "sites_fractional": [["O", 0.6364, 0.6379, 0.6412], ["O", 0.0196, 0.2117, 0.5873], ["O", 0.5233, 0.2267, 0.9907], ["O", 0.1259, 0.3036, 0.2242], ["Sn", 0.1464, 0.1795, 0.7055], ["Sn", 0.6331, 0.6991, 0.7999], ["Sn", 0.9054, 0.5606, 0.8695], ["Sn", 0.7276, 0.2578, 0.342], ["O", 0.6351, 0.281, 0.7479], ["O", 0.888, 0.289, 0.3041], ["O", 0.6684, 0.2058, 0.183], ["Sn", 0.3669, 0.9903, 0.781], ["Zn", 0.0347, 0.3237, 0.9022], ["O", 0.3241, 0.7335, 0.0277], ["Sn", 0.8507, 0.9579, 0.3133], ["Zn", 0.2142, 0.7703, 0.9001], ["Sn", 0.5777, 0.476, 0.4262], ["O", 0.6551, 0.9849, 0.8873], ["O", 0.9134, 0.944, 0.7207], ["Sn", 0.6761, 0.7564, 0.5101], ["O", 0.2169, 0.3325, 0.9413], ["Sn", 0.6032, 0.1504, 0.8667], ["O", 0.3045, 0.1482, 0.1105], ["Sn", 0.2954, 0.4059, 0.5361], ["O", 0.2287, 0.9366, 0.1747], ["O", 0.2688, 0.0965, 0.3576], ["Sn", 0.9451, 0.0569, 0.598], ["Zn", 0.0092, 0.3827, 0.5864], ["O", 0.3778, 0.9634, 0.9512], ["O", 0.98, 0.7199, 0.8671], ["O", 0.318, 0.4813, 0.6871], ["O", 0.2415, 0.1049, 0.8293], ["O", 0.6793, 0.337, 0.4843], ["Sn", 0.7108, 0.6181, 0.0618], ["O", 0.4928, 0.0962, 0.7493], ["O", 0.117, 0.3541, 0.7329], ["O", 0.7045, 0.5862, 0.4447], ["O", 0.2166, 0.4844, 0.1489], ["O", 0.4109, 0.3848, 0.1405], ["Sn", 0.7283, 0.8925, 0.0207], ["Zn", 0.9933, 0.8207, 0.997], ["Zn", 0.6256, 0.0508, 0.2035], ["O", 0.0819, 0.7158, 0.104], ["Zn", 0.6092, 0.0141, 0.466], ["O", 0.7287, 0.5813, 0.8839], ["O", 0.6536, 0.9114, 0.5854], ["O", 0.8218, 0.7554, 0.0909], ["O", 0.4684, 0.3942, 0.5329], ["Zn", 0.9753, 0.7887, 0.4608], ["O", 0.9094, 0.5931, 0.7028], ["Zn", 0.371, 0.5068, 0.2457], ["Sn", 0.2576, 0.315, 0.1062], ["Zn", 0.7892, 0.5467, 0.5931], ["O", 0.0012, 0.055, 0.2842], ["O", 0.1232, 0.0235, 0.6177], ["O", 0.8518, 0.3903, 0.619], ["O", 0.7776, 0.1808, 0.8906], ["O", 0.5772, 0.9074, 0.1131], ["Zn", 0.3601, 0.6639, 0.7187], ["Sn", 0.2216, 0.0291, 0.0121], ["O", 0.2203, 0.8621, 0.4225], ["Zn", 0.9398, 0.6917, 0.2083], ["O", 0.7842, 0.9967, 0.158], ["Sn", 0.5675, 0.3274, 0.1199], ["O", 0.472, 0.7495, 0.806], ["O", 0.2897, 0.4009, 0.3627], ["O", 0.3904, 0.787, 0.2521], ["O", 0.608, 0.3868, 0.2827], ["Zn", 0.7347, 0.9606, 0.7264], ["O", 0.917, 0.9543, 0.4718], ["O", 0.5151, 0.1503, 0.495], ["O", 0.5107, 0.9887, 0.3092], ["Sn", 0.8079, 0.2763, 0.7372], ["Sn", 0.3533, 0.7246, 0.4105], ["O", 0.0018, 0.1773, 0.8195], ["O", 0.2428, 0.6279, 0.8318], ["Sn", 0.9237, 0.1047, 0.9533], ["O", 0.7353, 0.0872, 0.3749], ["O", 0.1238, 0.454, 0.4941], ["O", 0.7157, 0.8442, 0.3499], ["O", 0.131, 0.9015, 0.9514], ["O", 0.6234, 0.752, 0.9718], ["Sn", 0.2122, 0.4663, 0.8249], ["Sn", 0.3537, 0.111, 0.4984], ["Zn", 0.3658, 0.0294, 0.237], ["Sn", 0.9931, 0.2022, 0.2026], ["Sn", 0.2066, 0.8649, 0.5964], ["Sn", 0.2374, 0.76, 0.1677], ["O", 0.2765, 0.2364, 0.5901], ["O", 0.9181, 0.2546, 0.0549], ["O", 0.9993, 0.5382, 0.2478], ["Zn", 0.0655, 0.5445, 0.0839], ["Sn", 0.5653, 0.8109, 0.2607], ["O", 0.5203, 0.7799, 0.4312], ["O", 0.6084, 0.6559, 0.1937], ["Sn", 0.1374, 0.4737, 0.3171], ["O", 0.7946, 0.1263, 0.6518], ["O", 0.8847, 0.9432, 0.9615], ["O", 0.3502, 0.978, 0.6018], ["O", 0.7639, 0.8022, 0.7839], ["O", 0.3074, 0.7151, 0.5716], ["Sn", 0.9209, 0.7706, 0.7088], ["Zn", 0.4615, 0.8143, 0.9811], ["O", 0.063, 0.4929, 0.9232], ["O", 0.8777, 0.5391, 0.0457], ["O", 0.2281, 0.6444, 0.3069], ["Zn", 0.1439, 0.9784, 0.3264], ["O", 0.061, 0.7755, 0.6018], ["O", 0.8428, 0.7357, 0.5498], ["Zn", 0.8153, 0.3769, 0.0227], ["Zn", 0.5684, 0.2695, 0.5977], ["O", 0.4443, 0.5741, 0.3736], ["O", 0.0702, 0.1113, 0.0543], ["O", 0.874, 0.3849, 0.8591], ["O", 0.2651, 0.8528, 0.7586], ["O", 0.9624, 0.8206, 0.3025], ["O", 0.67, 0.4434, 0.0549]]}, "structure_after_r2scan": {"lattice_angstrom": [[11.67, 0.198, -0.098], [0.198, 11.626, 0.078], [-0.098, 0.078, 11.777]], "sites_fractional": [["O", 0.6402, 0.6439, 0.6424], ["O", 0.0158, 0.2131, 0.5883], ["O", 0.5248, 0.2423, 0.9832], ["O", 0.124, 0.3007, 0.2235], ["Sn", 0.1443, 0.1782, 0.7046], ["Sn", 0.6355, 0.7054, 0.7987], ["Sn", 0.9059, 0.5597, 0.869], ["Sn", 0.7274, 0.2592, 0.3377], ["O", 0.6321, 0.282, 0.7429], ["O", 0.8861, 0.289, 0.301], ["O", 0.6628, 0.2064, 0.1828], ["Sn", 0.3684, 0.9871, 0.7819], ["Zn", 0.036, 0.3215, 0.8991], ["O", 0.3291, 0.7286, 0.0311], ["Sn", 0.8499, 0.9587, 0.3146], ["Zn", 0.2204, 0.7681, 0.9004], ["Sn", 0.5804, 0.4767, 0.4258], ["O", 0.6556, 0.9893, 0.888], ["O", 0.9171, 0.9423, 0.7204], ["Sn", 0.678, 0.7594, 0.5103], ["O", 0.2217, 0.3292, 0.9427], ["Sn", 0.6002, 0.1558, 0.8645], ["O", 0.3064, 0.1445, 0.1099], ["Sn", 0.2953, 0.4051, 0.5393], ["O", 0.2261, 0.9362, 0.1737], ["O", 0.2639, 0.094, 0.3591], ["Sn", 0.9456, 0.0569, 0.5988], ["Zn", 0.0074, 0.3875, 0.5899], ["O", 0.3785, 0.9592, 0.9513], ["O", 0.9794, 0.7179, 0.8674], ["O", 0.3167, 0.474, 0.6915], ["O", 0.2405, 0.1024, 0.8284], ["O", 0.6776, 0.331, 0.4814], ["Sn", 0.7142, 0.6208, 0.0616], ["O", 0.4871, 0.0984, 0.7525], ["O", 0.1152, 0.3534, 0.7351], ["O", 0.7051, 0.5858, 0.4484], ["O", 0.2116, 0.4823, 0.1519], ["O", 0.4076, 0.3781, 0.1482], ["Sn", 0.7284, 0.8967, 0.0236], ["Zn", 0.9973, 0.82, 0.9935], ["Zn", 0.6213, 0.0519, 0.202], ["O", 0.083, 0.7155, 0.1052], ["Zn", 0.608, 0.0173, 0.4605], ["O", 0.7306, 0.584, 0.8834], ["O", 0.6539, 0.9155, 0.583], ["O", 0.823, 0.7548, 0.0916], ["O", 0.4687, 0.4016, 0.5341], ["Zn", 0.9795, 0.7885, 0.4637], ["O", 0.914, 0.5903, 0.703], ["Zn", 0.3671, 0.5032, 0.2489], ["Sn", 0.2553, 0.3126, 0.1087], ["Zn", 0.7886, 0.5477, 0.5967], ["O", 0.9988, 0.0526, 0.2786], ["O", 0.1239, 0.0218, 0.6189], ["O", 0.8487, 0.3902, 0.6198], ["O", 0.7755, 0.1826, 0.8885], ["O", 0.5772, 0.9093, 0.1143], ["Zn", 0.3615, 0.6562, 0.7219], ["Sn", 0.2226, 0.0271, 0.011], ["O", 0.2215, 0.8604, 0.4255], ["Zn", 0.9417, 0.6973, 0.2091], ["O", 0.7823, 0.9972, 0.1593], ["Sn", 0.5668, 0.3344, 0.1172], ["O", 0.4713, 0.7445, 0.8078], ["O", 0.2891, 0.3999, 0.3669], ["O", 0.3902, 0.7889, 0.2536], ["O", 0.612, 0.3946, 0.279], ["Zn", 0.736, 0.9655, 0.7234], ["O", 0.9234, 0.9582, 0.4707], ["O", 0.5083, 0.152, 0.493], ["O", 0.51, 0.9902, 0.308], ["Sn", 0.806, 0.2762, 0.7368], ["Sn", 0.3551, 0.7241, 0.4106], ["O", 0.9989, 0.1761, 0.8182], ["O", 0.2468, 0.6226, 0.8359], ["Sn", 0.9238, 0.1051, 0.9524], ["O", 0.7355, 0.0886, 0.3744], ["O", 0.1218, 0.4536, 0.4959], ["O", 0.7167, 0.8445, 0.3508], ["O", 0.1335, 0.9003, 0.9503], ["O", 0.6273, 0.7576, 0.9698], ["Sn", 0.2116, 0.4627, 0.8266], ["Sn", 0.3498, 0.1085, 0.4992], ["Zn", 0.3615, 0.0306, 0.2383], ["Sn", 0.9921, 0.2025, 0.201], ["Sn", 0.2096, 0.8615, 0.5981], ["Sn", 0.2391, 0.759, 0.1665], ["O", 0.2728, 0.2351, 0.59], ["O", 0.9101, 0.2505, 0.0559], ["O", 0.996, 0.5405, 0.2504], ["Zn", 0.0597, 0.5446, 0.0845], ["Sn", 0.5652, 0.8119, 0.2614], ["O", 0.5214, 0.7786, 0.4308], ["O", 0.6131, 0.6594, 0.1917], ["Sn", 0.136, 0.4742, 0.3192], ["O", 0.794, 0.1269, 0.6519], ["O", 0.8847, 0.9444, 0.9649], ["O", 0.3512, 0.975, 0.6038], ["O", 0.7653, 0.8049, 0.7795], ["O", 0.3135, 0.7099, 0.572], ["Sn", 0.9236, 0.769, 0.7074], ["Zn", 0.4633, 0.8088, 0.9841], ["O", 0.064, 0.4902, 0.9234], ["O", 0.8791, 0.5348, 0.0441], ["O", 0.2294, 0.6446, 0.3071], ["Zn", 0.1426, 0.9757, 0.3257], ["O", 0.0661, 0.7721, 0.6048], ["O", 0.8462, 0.7387, 0.5491], ["Zn", 0.8095, 0.3763, 0.0151], ["Zn", 0.5662, 0.268, 0.5935], ["O", 0.4463, 0.5749, 0.3681], ["O", 0.073, 0.1143, 0.05], ["O", 0.8729, 0.3843, 0.8577], ["O", 0.268, 0.8505, 0.7596], ["O", 0.9644, 0.8206, 0.3066], ["O", 0.6659, 0.4499, 0.0512]]}, "run_times": ["r²SCAN and HSE06 on the channel's crystal in our DFT code (8 atoms): 26 s on 16 vCPUs (Intel Xeon).", "melt, quench and vibrations of the glass with PET-MAD, 6 runs (117 atoms): 1,052 to 2,542 s each on 4 vCPUs (AMD EPYC, Intel Xeon).", "r²SCAN relaxation of the glass in our DFT code, 6 runs (117 atoms): 129 to 874 s each on 16 vCPUs (AMD EPYC, Intel Xeon).", "levels of the glass in our DFT code, once with HSE06 and twice with dielectric-dependent PBE0, 6 runs (117 atoms): 450 to 841 s each on 16 vCPUs (AMD EPYC, Intel Xeon).", "melt and quench of the insulator on the channel with PET-MAD, 10 runs (234 atoms): 573 to 1,590 s each on 16 vCPUs (AMD EPYC, Intel Xeon).", "r²SCAN relaxation of the stack in our DFT code, 10 runs (234 atoms): 119 to 229 s each on 16 vCPUs (AMD EPYC, Intel Xeon)."]}